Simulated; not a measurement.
{"formula": "Ca2IrPd3Si4", "space_group": "P-4m2", "property": "optical response and colour of a metal", "method": {"name": "r²SCAN", "program": "dft", "known_error": "In our tests on 21 metals, its reflectance near 633 nm missed the measured one by 4 percentage points in the median, but by 19 to 28 in copper, TiN and AuAl₂, and in an earlier test by 38 in VN."}, "notes": ["The spectrum is that of independent particles, without local fields or spin–orbit coupling. The free electrons' damping isn't calculated, but taken as 0.1 eV. The transitions between bands are smeared by 0.1 eV, and their lifetimes, which would smooth peaks and dips, are left out.", "A reflectance is a flat surface's at normal incidence, and the colour is that of its mirror reflection in daylight. They and ε are means over polarisations. The film is free-standing and has that mean ε, and the sunlight is AM1.5G. The sphere is far smaller than the wavelength, and a value for a range is a mean over photon energy.", "The lowest plasmon is taken as the first energy at which ε₁ rises through zero with an ε₂ under 2, or under 5 if that zero is sharp. The strongest peak of energy loss can lie far higher. Over 8 eV ε₁ often grazes zero, so the plasmon can be many eV wide, and another zero could have counted. Its energy hasn't been tested against measurement."], "values": {"unscreened_plasma_energy_of_free_electrons_eV": 4.74, "least_unscreened_plasma_energy_over_polarisations_eV": 3.06, "polarisation_of_plasmon_and_onset": "across c", "lowest_plasmon_eV": 17.37, "interband_onset_eV": null, "reflectance_percent": {"450 nm": 50, "550 nm": 61, "633 nm": 62, "650 nm": 63}, "permittivity_at_633_nm": {"ε1": -8.0, "ε2": 14}, "interband_ε2": {"0.5 eV": 44, "0.75 eV": 48, "1 eV": 31, "1.25 eV": 34, "1.5 eV": 24, "2 eV": 14, "3 eV": 7.5, "5 eV": 6.3}, "plasmonic_quality_−ε1/ε2_at_633_nm": 0.55, "colour_CIELAB": {"L*": 82, "a*": -4, "b*": 10, "C*": 11}, "sunlight_absorbed_by_an_opaque_piece_percent": 37, "daylight_through_a_10_nm_film_percent": 31, "width_of_hyperbolic_range_eV": 0.0, "absorption_of_a_small_sphere_in_water_um2_per_um3": {"400 to 700 nm": 27, "700 to 1350 nm": 4.9}, "mean_interband_ε2_from_800_to_2500_nm": 36}, "structure": {"cell": {"a": 4.078, "c": 10.294}, "sites": [["Ca", "2g", 0, 0.5, 0.2539], ["Ir", "1a", 0, 0, 0], ["Pd", "1b", 0.5, 0.5, 0], ["Pd", "2g", 0, 0.5, 0.6327], ["Si", "1c", 0.5, 0.5, 0.5], ["Si", "1d", 0, 0, 0.5], ["Si", "2g", 0, 0.5, 0.8715]], "relaxed_in": "r²SCAN", "starting_structure": "a calculated one from the Alexandria database"}, "ground_state": {"method": "r²SCAN", "program": "dft", "energy_above_hull_meV_per_atom": 55, "magnetic_order": "none"}, "notes_on_the_results": {"notes": ["The free electrons' plasma energy is 4.74 eV (5.4 across c and 3.1 along c). The plasmon is given for light polarised across c, where the crystal conducts best. That polarisation's ε₁ first rises through zero at 4.01 eV, but with an ε₂ of 4.6 that is too damped to count as a plasmon. With such a loss a zero counts only if its width is under a fifth of its energy, and this one's width is 1.55 eV. The lowest zero that is sharp, or has little loss, is the plasmon at 17.37 eV.", "Up to 8 eV, the mean ε₂ of the transitions between bands has a local peak of 7.0 at 4.6 eV. For light polarised across c, the ε₂ of the transitions between bands is already over 1 at 0.3 eV, the lowest energy that is looked at, so no onset is given. A clear window, in which it stays under 1 just above the plasmon, is looked for only where the plasmon lies under 5 eV.", "At 633 nm, depending on the polarisation, it reflects 60% across c and 65% along c, a contrast of 5 points.", "Between 0.5 and 5 eV, a small sphere of it in water absorbs with its most prominent peak at 3.92 eV, where its cross-section for each volume is 51 μm² per μm³ and ε is −0.47 + 4.9i for the polarisation that absorbs most. The sphere's plasmon needs ε₁ near −3.5 and a small ε₂.", "From 5.91 eV to 7.59 eV, ε₁ is negative for one polarisation and positive for another, and that is the widest of several such stretches. But to count as hyperbolic it has to be larger in size than ε₂ in both, and no such range is 0.05 eV wide. Within that stretch it comes nearest at 6.20 eV, where ε is 1.6 + 5.6i across c and −1.7 + 6.8i along c."]}, "run_times": {"this_property": ["r²SCAN single point with independent-particle optics (10 atoms, 384 k-points, 192-point k-mesh for the optics, 138 bands, k·p interpolation between the k-points): 95 s on 4 vCPUs (AMD EPYC)."]}}